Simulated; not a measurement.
{"formula": "GaRhO4", "space_group": "P2_1/c", "property": "relaxed structure and formation energy", "method": {"name": "r²SCAN", "program": "dft", "known_error": "On oxides and halides in our tests, it missed measured formation enthalpies by 0.07 eV per atom and volumes by 1% on average. Its competing phases and elements may have used any of our builds. Put on one zero, their energies agreed within 0.13 meV per atom in nine of ten, but about one magnetic run in fifty ended in another state."}, "notes": ["A learned potential took the relaxation's first steps, and DFT finished it. No distortion of lower symmetry was looked for, except any that an order of spins or orbitals brings, so the crystal may be unstable against one.", "The hull is built from a list of measured and predicted phases of these elements, in the same method. Most of those were relaxed by a learned potential and then loosely by DFT, which in a few left the potential's cell as it was.", "In our tests the cohesive energies of 22 transition metals missed by 0.4 eV per atom on average, and a compound carries its elements' errors in proportion.", "A label such as O1 counts that element's sites, in the structure's order.", "The formation energy is relative to α-Ga, fcc Rh and O₂ molecules.", "Our list of phases has no other structure of this formula, so none was compared.", "Without a U, r²SCAN can turn an insulating oxide or halide with moments into a metal.", "The calculation leaves out spin–orbit coupling, which is strong on Rh, and can change or remove the moments, and with them the order and any gap.", "r²SCAN can give a metal moments that are too large, or that the real one lacks, and can choose the wrong order."], "caution": "Some of these results are doubtful; see the notes after them.", "structure": {"cell": {"a": 5.465, "b": 4.495, "c": 5.409, "beta": 112.3}, "sites": [["Ga", "2a", 0, 0, 0], ["Rh", "2d", 0.5, 0, 0.5], ["O", "4e", 0.155, 0.1909, 0.3477], ["O", "4e", 0.3497, 0.7023, 0.6571]], "relaxed_in": "r²SCAN", "before_relaxation": {"source": "a calculated one from the Alexandria database", "space_group": "P2_1/c", "cell": {"a": 5.545, "b": 4.552, "c": 5.487, "beta": 112.13}, "sites": [["Ga", "2a", 0, 0, 0], ["Rh", "2d", 0.5, 0, 0.5], ["O", "4e", 0.1545, 0.1924, 0.3456], ["O", "4e", 0.3493, 0.7037, 0.6561]]}}, "values": {"formation_energy_eV_per_atom": -1.253, "energy_above_hull_meV_per_atom": 96, "cohesive_energy_eV_per_atom": 4.53, "band_gap_eV": 0.0, "states_at_fermi_level_per_eV_per_atom": 0.11, "unenhanced_sommerfeld_coefficient_mJ_per_K2_per_mol_of_atoms": 0.25, "density_g_per_cm3": 6.39, "volume_Å3_per_atom": 10.24, "magnetic_order": "antiferromagnetic", "kind_of_order_is_decided_in_this_method": true, "net_moment_μB_per_formula_unit": 0.0, "dimensions_of_bonding": 3, "is_polar": false, "nearest_neighbours_Å": {"Rh–O": 1.93, "Ga–O": 1.94}, "neighbours": {"Ga": "6 O (2 at 1.94, 2 at 1.96 and 2 at 1.99 Å) [GaO₆ octahedron, angles 78 to 102°]", "Rh": "6 O (2 at 1.93 and 4 at 1.95 Å) [RhO₆ octahedron, angles 79 to 101°]", "O1": "2 Ga at 1.94 and 1.96 Å and 1 Rh at 1.95 Å", "O2": "2 Rh at 1.93 and 1.95 Å and 1 Ga at 1.99 Å"}, "shortest_distances_of_other_pairs_Å": {"Ga–Rh": 3.03, "Ga–Ga": 3.52, "Rh–Rh": 3.52}, "lowest_mixture_of_other_formulas": [{"formula": "RhO2", "space_group": "P4_2/mnm", "share_of_atoms": 0.5, "formation_energy_eV_per_atom": -0.956, "structure_is_from": "the Materials Project"}, {"formula": "Ga2O3", "space_group": "C2/m", "share_of_atoms": 0.417, "formation_energy_eV_per_atom": -2.087, "structure_is_from": "the Materials Project"}, {"formula": "O2", "space_group": "C2/m", "share_of_atoms": 0.083, "formation_energy_eV_per_atom": -0.028, "structure_is_from": "the Materials Project"}], "energy_above_that_mixture_meV_per_atom": 96}, "notes_on_the_results": {"notes": ["The states at the Fermi level are averaged over about 0.1 eV. Its bands overlap so little that this average may be what gives it most of them, so they and the Sommerfeld coefficient are only rough.", "Through its 6 O, Ga shares edges with 2 Rh, and corners with 4 Ga (Ga–O–Ga 128°) and 4 Rh. Through its 6 O, Rh shares edges with 2 Ga, and corners with 4 Ga and 4 Rh (Rh–O–Rh 130°).", "It has no gap, as the valence and conduction bands overlap, by at least 0.16 eV."]}, "run_times": {"relaxation_and_ground_state": ["The learned potential PET-MAD, first guess at the structure, which DFT may not use (12 atoms): 11 s on 4 vCPUs (Intel Xeon).", "r²SCAN single point, 2 runs (12 atoms): 11 s (216 k-points, light settings) and 22 s (72 k-points, spin-polarised) on 4 vCPUs (Intel Xeon).", "r²SCAN single point, 15 runs (spin-polarised): from 11 s (24 atoms, 120 k-points, light settings) to 97 s (24 atoms, 360 k-points) on 16 vCPUs, summing to 7.0 min.", "r²SCAN relaxation, 4 runs (spin-polarised): from 18 s to 44 s (both of those: 24 atoms, 168 k-points, 6 steps) on 16 vCPUs, summing to 1.9 min.", "r²SCAN single point with band energies, 3 runs (24 atoms, 360 k-points, spin-polarised): from 27 s (bands at 21 k-points) to 1.7 min (bands at 271 k-points) on 16 vCPUs, summing to 2.8 min.", "Together these used 3.2 vCPU-hours."]}}